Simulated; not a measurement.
{"formula": "V4WPt5", "space_group": "P4/mmm", "property": "Bader charges", "method": {"name": "r²SCAN, with Bader's analysis of the density", "program": "our DFT code", "known_error": "In our tests on over 100 crystals, our DFT code's and VASP's mean charges of an element differed by 0.01 e in the median, and by about 0.3 e at most, in perchlorates, where our DFT code's match a calculation with all the electrons."}, "notes": ["Sites are numbered by element in the order of the structure's list, and are given only where an element's atoms differ by 0.05 e or more.", "A Bader charge is not an oxidation state: in a salt it's usually smaller, and in an alloy it also counts how the atoms share the space.", "Our own script averages the atoms' charges, and gives any maximum of the density on a bond between two like atoms of a non-metal or metalloid to those atoms.", "Electrons between the atoms, as in an electride, count as an atom's unless the density has a maximum there.", "The values leave out spin–orbit coupling."], "caution": "The crystal's structure or ground state is in some doubt; see the notes after the results.", "values": {"mean_charges_e": {"V": 1.11, "W": 0.87, "Pt": -1.06}, "charges_of_unlike_sites_e": {"Pt1": -1.12, "Pt2": -0.97, "Pt3": -1.12}, "mean_basin_volumes_Å3": {"V": 10.0, "W": 13.3, "Pt": 18.4}}, "structure": {"cell": {"a": 2.713, "c": 19.697}, "sites": [["V", "2g", 0, 0, 0.2049], ["V", "2g", 0, 0, 0.4017], ["W", "1a", 0, 0, 0], ["Pt", "1d", 0.5, 0.5, 0.5], ["Pt", "2h", 0.5, 0.5, 0.103], ["Pt", "2h", 0.5, 0.5, 0.3047]], "relaxed_in": "r²SCAN", "starting_structure": "a calculated one from the Alexandria database"}, "ground_state": {"method": "r²SCAN", "program": "our DFT code", "energy_above_hull_meV_per_atom": 47, "magnetic_order": "antiferromagnetic"}, "notes_on_the_results": {"notes": ["The remaining notes are on the crystal's structure and ground state.", "Only some starts reach its moments, and DFT often gives such a metal moments that the real one lacks, so this one's may not be real."]}, "run_times": {"this_property": ["Our DFT code, r²SCAN single point with Bader charges (20 atoms, 324 k-points, spin-polarised): 34 s on 16 vCPUs (AMD EPYC)."]}}